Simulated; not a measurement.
{"formula": "Ca2ZrSnN4", "space_group": "P2/m", "property": "effective masses", "method": {"name": "r²SCAN without spin–orbit coupling or phonons, as the bare bands' conductivity masses, averaged over each edge's carriers at 300 K", "program": "The DFT code and BoltzTraP2 26.3.1", "known_error": "In our tests against HSE06 with spin–orbit coupling, r²SCAN's mean masses were 8% off for the electrons of 12 semiconductors and 13% off for the holes of nine, which were mostly too light."}, "notes": ["A carrier's mass is the harmonic mean over directions.", "The distance to the next band is the least at one k-point, among the states within 0.1 eV of the edge.", "Coordinates of k are in the reciprocal axes of the conventional cell.", "The remaining notes are on the crystal's structure and ground state.", "The gap in r²SCAN is typically 20 to 30% too narrow, by our tests."], "structure": {"cell": {"a": 5.753, "b": 3.295, "c": 5.936, "beta": 109.8}, "sites": [["Ca", "1a", 0, 0, 0], ["Ca", "1e", 0.5, 0.5, 0], ["Zr", "1f", 0, 0.5, 0.5], ["Sn", "1g", 0.5, 0, 0.5], ["N", "2m", 0.2312, 0, 0.7209], ["N", "2n", 0.2628, 0.5, 0.2844]], "relaxed_in": "r²SCAN", "starting_structure": "a calculated one from the Alexandria database"}, "values": {"electron_mass_mₑ": 0.45, "electron_masses_by_direction_mₑ": {"at 4° from a": 0.25, "along b": 0.63, "at 4° from the normal to the ab plane": 0.85}, "electron_density_of_states_mass_mₑ": 0.5, "effective_density_of_conduction_states_at_300_K_per_cm3": 9e+18, "conduction_bottom_at": "zone-boundary point k = (0.5, 0.5, −0.5)", "distance_to_the_next_conduction_band_eV": 0.21, "hole_mass_mₑ": 0.58, "hole_masses_by_direction_mₑ": {"along b": 0.29, "along [101]": 0.76, "at 2° from [10−1]": 3.0}, "hole_density_of_states_mass_mₑ": 0.89, "effective_density_of_valence_states_at_300_K_per_cm3": 2.1e+19, "valence_top_at": "Γ", "distance_to_the_next_valence_band_eV": 0.01}, "ground_state": {"method": "r²SCAN", "program": "dft", "energy_above_hull_meV_per_atom": 51, "magnetic_order": "none"}, "run_times": {"this_property": ["r²SCAN single point with band energies, 2 runs (8 atoms, 96 k-points): 5 s (bands at 1 k-point) and 11 s (bands at 144 k-points) on 4 vCPUs (AMD EPYC).", "r²SCAN single point with band energies, 4 runs (8 atoms, 96 k-points): from 4 s (bands at 288 k-points) to 8 s (bands at 320 k-points) on 16 vCPUs, summing to 23 s.", "BoltzTraP2, band interpolation and Boltzmann transport (8 atoms, 5 bands, 656 irreducible k-points): 10 s on 4 vCPUs (AMD EPYC).", "Together these used 7.9 vCPU-minutes."]}}